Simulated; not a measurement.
{"formula": "Ti2Cu2AuZn2", "space_group": "R-3m", "property": "orbital make-up of the electronic states", "method": {"name": "r²SCAN, with Löwdin's projections of the states", "program": "our DFT code", "known_error": "In our tests on 61 crystals, our DFT code and VASP agreed within 0.05 eV on a centre and 1 point on a share nine times in ten, but another choice of orbitals often changes a share by 10 to 60% of itself, and typically moves a centre by 0.1 eV, or by 0.3 for an early metal's d and 0.7 for a metal's p."}, "notes": ["Our DFT code projects the states on free atoms' orbitals, made orthogonal by Löwdin's method, and our own script averages over energy, so counts and shares are approximate.", "A shell's centre is the mean energy of the middle 80% of its filled states, over all its element's atoms, and its marks are the means around their 10% and 90% points. Its count includes its share of the bonds, so a formally empty shell has one too.", "In our tests against measurement (in arXiv:1505.05245 and arXiv:2007.11150), r²SCAN put the d states of Zn and Cd 1.6 to 3.2 eV too high.", "Energies are from the Fermi level, and states are counted down to −12 eV, or −17 for Ti 3d and Zn 3d. A shell may have gaps between its marks, so its centre is a mean and needn't be a level. Weight in a distant band can pull a mark far out, and the centre too.", "Densities of states are of both spins, and are converged to about 5%, except beside narrow peaks and in dips. Those at the Fermi level are averaged over about 0.1 eV, so beside a steep edge they take in its tail.", "The rest of the states lies in shells that aren't named, such as most elements' outer s, or in no orbital, as between the atoms. Most metals' empty p shells aren't projected on, so their neighbours' counts and shares take in part of that weight.", "These states are calculated without spin–orbit coupling, which would split Au 5d.", "The remaining notes are on the crystal's structure and ground state.", "r²SCAN can give a metal moments that are too large, or that the real one lacks, and can choose the wrong order."], "caution": "The crystal's structure or ground state is in some doubt; see the notes after the results.", "structure": {"cell": {"a": 4.3, "c": 18.699}, "sites": [["Ti", "6c", 0, 0, 0.4332], ["Cu", "6c", 0, 0, 0.1536], ["Au", "3a", 0, 0, 0], ["Zn", "6c", 0, 0, 0.286]], "relaxed_in": "r²SCAN", "starting_structure": "a calculated one from the Alexandria database"}, "values": {"filled_shells": {"Ti 3d": {"electrons_per_atom": 3.2, "centre_eV": -1.83, "lower_mark_eV": -5.2, "upper_mark_eV": -0.4}, "Cu 3d": {"electrons_per_atom": 9.7, "centre_eV": -3.43, "lower_mark_eV": -4.4, "upper_mark_eV": -2.5}, "Au 5d": {"electrons_per_atom": 9.7, "centre_eV": -5.36, "lower_mark_eV": -7.1, "upper_mark_eV": -3.8}, "Zn 3d": {"electrons_per_atom": 9.9, "centre_eV": -7.82, "lower_mark_eV": -8.1, "upper_mark_eV": -7.0}}, "states_at_the_fermi_level_per_eV_per_atom": 0.33, "mean_states_per_eV_per_atom_in_ranges_from_the_fermi_level": {"−1.5 to 0 eV": 0.59, "−0.3 to 0 eV": 0.31, "0 to 0.3 eV": 0.51, "0 to 1.5 eV": 0.72}, "shares_at_the_fermi_level_percent": {"Ti 3d": 68, "Cu 3d": 8, "Au 5d": 4, "Zn 3d": 1, "the rest": 20}, "states_at_the_fermi_level_per_eV_per_atom_of_its_element": {"Ti 3d": 0.77, "Cu 3d": 0.094, "Au 5d": 0.087, "Zn 3d": 0.007}}, "ground_state": {"method": "r²SCAN", "program": "our DFT code", "energy_above_hull_meV_per_atom": 84, "magnetic_order": "antiferromagnetic"}, "notes_on_the_results": {"notes": ["Within 1.5 eV of the Fermi level the density of states, per eV and atom and averaged over about 0.1 eV, is highest (1.00) at the upper end of that range. Within 1.5 eV of the Fermi level it is lowest (0.30) at −0.25 eV.", "The remaining notes are on the crystal's structure and ground state.", "In its magnetic order, a distortion strains the crystal by up to 0.3%, which is averaged out in the structure that is given."]}, "run_times": {"this_property": ["Our DFT code, r²SCAN single point with density of states (14 atoms, 405 k-points, 2,304-point k-mesh for the density of states, spin-polarised): 2.2 min on 16 vCPUs (AMD EPYC)."]}}